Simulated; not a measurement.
{"formula": "RbPtTeO6", "space_group": "P312", "property": "magnetocrystalline anisotropy and orbital moments", "method": {"name": "r²SCAN with spin–orbit coupling, by second variation with a local stand-in for r²SCAN's exchange–correlation kernel in the spins' response", "program": "dft", "known_error": "On 20 ferromagnetic metals in our tests, given their measured structures and orders, it had the measured easy direction for 15 and the anisotropy constant within a factor of two for 10, but another order can reverse its sign."}, "notes": ["These values belong to the calculated collinear order, which may well not be the real one, and another order would have others.", "The finest k-mesh has 2,352 points, with 91 empty bands and a smearing of 0.1 eV.", "The remaining notes are on the crystal's structure and ground state.", "The ground state's two gaps alone don't show whether spin–orbit coupling has inverted the bands.", "Without a U, r²SCAN can turn an insulating oxide or halide with moments into a metal.", "r²SCAN can give a metal moments that are too large, or that the real one lacks, and can choose the wrong order."], "caution": "The crystal's structure or ground state is in some doubt; see the notes after the results.", "structure": {"cell": {"a": 5.213, "c": 6.41}, "sites": [["Rb", "1a", 0, 0, 0], ["Pt", "1d", "1/3", "2/3", 0.5], ["Te", "1f", "2/3", "1/3", 0.5], ["O", "6l", 0.3783, 0.0047, 0.6696]], "relaxed_in": "r²SCAN", "starting_structure": "a calculated one from the Alexandria database"}, "values": {"anisotropy_constant_MJ_per_m3": null}, "ground_state": {"method": "r²SCAN", "program": "dft", "energy_above_hull_meV_per_atom": 40, "magnetic_order": "ferromagnetic", "kind_of_order_is_decided_in_this_method": false}, "notes_on_the_results": {"notes": ["None of the figures below is given as a value, since it is an oxide or a halide that comes out as a metal, which is often false and then spoils the anisotropy.", "Spin–orbit coupling is added to the collinear state by second variation. In r²SCAN the spin moments within atomic spheres are Pt 0.30; O 0.19, 0.06 and 0.03 μB. The net spin moment gives μ₀M = 0.08 T.", "The easiest direction comes out as [−0.39 0 1]. Spins along [1 0 0.26] cost 1.30 meV per magnetic atom more, and along [120], the hardest, 1.34. The barrier between the first two is K = 1.38 MJ/m³, to within about 0.36 from the k-points and their smearing. The order has less symmetry than the crystal, and these directions are for one of its domains.", "Orbital moments within atomic spheres, in second variation, with the spins along [−0.39 0 1] and then along [1 0 0.26], and positive where parallel to the atom's spin: Pt 0.203 and −0.068; O −0.001 and 0.005 μB.", "The remaining notes are on the crystal's structure and ground state.", "The magnetic order is undecided, since the lowest states are too close to rank with confidence.", "A distortion to a lower symmetry strains the crystal by up to 1.7% and shifts atoms by up to 0.04 Å, which is averaged out in the structure that is given."]}, "run_times": {"this_property": ["r²SCAN single point with force-theorem magnetic anisotropy, 2 runs (9 atoms, 294 k-points, spin-polarised): 89 s and 6.0 min (2,352-point k-mesh for the non-self-consistent bands) on 16 vCPUs (Intel Xeon).", "pymatgen, Ewald sums of magnetic dipoles: 1 s on 4 vCPUs (AMD EPYC).", "Together these used 2.0 vCPU-hours."]}}